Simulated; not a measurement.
{"formula": "Rb2SiBrCl5", "space_group": "I4mm", "property": "refractive index and optical absorption", "method": {"name": "r²SCAN+rVV10 by independent particles, moved to HSE06's gap, without excitons, local fields, phonons or spin–orbit coupling", "program": "dft", "known_error": "In our tests on 54 crystals with direct gaps over 1.2 eV, it missed the refractive index measured below the gap by 3% on average, while Abbe numbers were about a quarter too high, and absorption near the edge was often only half the measured."}, "notes": ["The onsets share the error of HSE06's gap. In our tests on 150 semiconductors to which it gave 1 to 4 eV, HSE06 missed the measured gap by 0.3 eV on average, and was up to about 1 eV too narrow in ionic ones.", "The remaining notes are on the crystal's structure and ground state.", "The gap of a halide in r²SCAN+rVV10 is typically 25 to 35% too narrow, by our tests."], "caution": "Some of these results are doubtful; see the notes after them.", "structure": {"cell": {"a": 6.971, "c": 9.826}, "sites": [["Rb", "4b", 0, 0.5, 0], ["Si", "2a", 0, 0, 0.2477], ["Br", "2a", 0, 0, 0.4947], ["Cl", "2a", 0, 0, 0.0217], ["Cl", "8c", 0.2256, 0.2256, 0.2497]], "relaxed_in": "r²SCAN+rVV10", "starting_structure": "a calculated one from the Alexandria database"}, "values": {"refractive_index_at_long_wavelengths": 1.75, "electronic_permittivity": 3.06, "refractive_index_at_589_nm": 1.77, "refractive_index_at_589_nm_by_polarisation": {"across c": 1.76, "along c": 1.79}, "birefringence_at_long_wavelengths": 0.022, "birefringence_at_589_nm": 0.026, "abbe_number": 43, "onset_of_direct_absorption_at_1_per_μm_eV": 4.46, "onset_above_band_gap_eV": 0.62, "onset_of_direct_absorption_at_10_per_μm_eV": 5.88, "direct_absorption_at_589_nm_per_μm": 0, "efficiency_of_an_ideal_solar_cell_0.5_μm_thick_by_direct_absorption_percent": 0.0}, "ground_state": {"method": "r²SCAN+rVV10", "program": "dft", "energy_above_hull_meV_per_atom": 18, "magnetic_order": "none"}, "notes_on_the_results": {"notes": ["Every transition is moved up by 0.82 eV, which makes the least direct gap 3.84 eV, as in HSE06. That is also its band gap.", "The transition across r²SCAN+rVV10's least direct gap, at Γ, is weak: its Kane energy 2|p|²/m is 0.11 eV, as a mean over polarisations (0.16 across c and 0.00 along c). That is summed over the 2 transitions within about 0.03 eV of the lowest. The first transition at that point whose mean Kane energy is 1 eV or more lies 0.58 eV higher.", "Direct absorption that is under 1 per μm, but can still matter in a thick piece, begins at the least direct gap of 3.84 eV.", "Some polarisation reaches 1 per μm at 4.42 eV, and at 4.73 eV all of them do, a spread of 0.31 eV. By axis, it is first reached at 4.73 eV across c and 4.42 eV along c.", "Up to 11 eV, the mean ε₂, smoothed by 0.1 eV, has peaks of 0.59 at 5.9 eV, 6.7 at 9.2 eV and 6.1 at 10.1 eV.", "Spin–orbit coupling, which is left out, narrows the least direct gap by 0.12 eV, and may move the onsets by as much."]}, "run_times": {"this_property": ["HSE06 single point with band energies (9 atoms, 3×3×3 k-mesh, bands at 4 k-points): 12 s on 16 vCPUs (Intel Xeon).", "r²SCAN+rVV10 single point with independent-particle optics (9 atoms, 75 k-points, 76 bands, k·p interpolation between the k-points): 50 s on 4 vCPUs (Intel Xeon).", "r²SCAN+rVV10 single point with independent-particle optics (9 atoms, 75 k-points, 1 k-point for the optics, 20 empty bands): 31 s on 4 vCPUs (Intel Xeon).", "Together these used 8.6 vCPU-minutes."]}}